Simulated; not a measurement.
{"material": "A free film of rutile (P4₂/mnm) SnO2 with (101) faces, 6 layers of cations thick, at its crystal's own lattice, bare", "series": ["A free film of a compound in the phase rutile (P4₂/mnm) with (101) faces, 6 layers of cations thick, at its crystal's own lattice, bare. What changes is the compound.", "A free film of SnO2, about 1.5 nm thick, at its crystal's own lattice, bare. What changes is the phase and its face.", "A free film of rutile (P4₂/mnm) SnO2 with (101) faces, at its crystal's own lattice, bare. What changes is the thickness.", "A free film of rutile (P4₂/mnm) SnO2 with (101) faces, 6 layers of cations thick, bare. What changes is the strain.", "A free film of rutile (P4₂/mnm) SnO2 with (101) faces, 6 layers of cations thick, at its crystal's own lattice, with both faces ended alike. What changes is the ending."], "method": "Plane-wave PAW DFT in VASP 6.6.1, with static nuclei and a 600 eV cutoff, on a neutral periodic film of Sn12O24 with 14 Å of vacuum and a dipole correction. It was cut from the crystal's r²SCAN+rVV10 structure (indexed on a cell of 4.748, 4.748 and 3.201 Å at 90.0°, 90.0° and 90.0°), with a face of 4.748 × 5.726 Å at 90.0°. Energies are on a 2×3 k-mesh that is shifted off Γ. Levels are on a 4×4 one with Γ, which can miss a band's edge, and so are HSE06's energies, as differences from r²SCAN+rVV10's. One-shot HSE06 is HSE06's energy and levels on r²SCAN+rVV10's orbitals, without self-consistency. There is no vibrational energy, substrate or electrode. The learned potential PET-MAD, with an electrostatic term of ours, relaxed 154 arrangements of a face on 1 cut between the layers of cations, with the inside held, and then 10 whole films. It also relaxed 5 starts made from the forms that like films take at another thickness or strain, in a smaller cell or in a like compound. With steps from PET-MAD, r²SCAN+rVV10 relaxed 1 structure. No larger cell was searched, and no other phase unless this film or a like one fell into it. Every atom was free, with no symmetry. The other functionals' values are single points on that structure and on its crystal's. By our own marks, a film keeps its phase if at most a twentieth of its middle layers' bonds break, as few are new, and as vectors they lie within 0.35 Å of the crystal's on average. A bond that moves by over 1.2 Å counts as broken.", "known_errors": ["r²SCAN+rVV10's bare surface energies, as means over Wulff shapes, against 17 measured on oxides, nearly all by calorimetry on powders: 28% off on average (our mark is 25%), and 7 are too large in size; the changes between them are 79% off (mark 50%), and 37 of 49 go the right way. This missed our marks. The measurements disagree too: monoclinic ZrO2 has 3.45 J/m² by its heat of solution (Radha et al., 2009), and 1.93 by that of adsorbing water (Drazin and Castro, 2015).", "r²SCAN+rVV10's shifts of the outer atoms, against 18 from diffraction on TiO2, Al2O3, MgO and ZnO: 64% off on average (our mark is 40%), and 12 are too large in size; 16 of 18 have the right sign. This missed our marks.", "The crystals' ionisation energies in HSE06, one-shot or self-consistent, against 9 from photoemission on oxides and GaN: 7% off on average (our mark is 10%), and 3 are too large in size; the changes between them are 71% off (mark 50%), and 24 of 27 go the right way. This missed our marks.", "A search with twice the effort, from another seed, found a lower form, by over 0.02 J/m², in 0 of 40 bare films that keep their phase. The largest gain was 0.00 J/m², or 0% of their mean surface energy.", "The records give the forms so found, but a film with no such start may have missed as much.", "In PBEsol, Quantum ESPRESSO's energies for each area differ from VASP's by 1.1% on average, in 82 of our bare films.", "On average over the 16 of our bare SnO2 films that had both, one-shot HSE06 differs from self-consistent HSE06 by 1.1% in the energy for each area, +0.05 eV (+0.6%) in the ionisation energy and +0.01 eV (+0.5%) in the gap."], "thickness_at_the_crystal's_density_nm": 1.59, "r²SCAN+rVV10_phase": "Of the 36 bonds that its middle has as cut, it has broken 0, and it has made 0 new. As vectors they lie 0.04 Å from the crystal's. The coordination there is 6.0. So it keeps its phase.", "energies": {"about": "The film's energy over that of its crystal, for the area of its two faces, so it's their mean.", "surface_energy_J_per_m2": {"r²SCAN+rVV10": 1.932, "r²SCAN": 1.723, "PBEsol": 1.557, "LDA": 1.8, "one-shot HSE06": 1.64, "spread_as_percent_of_the_main_value": 19}, "the_compound's_usual_phase": "rutile (P4₂/mnm)", "the_film's_energy_over_that_phase's_crystal_meV_per_cation": {"r²SCAN+rVV10": 546.3, "r²SCAN": 487.3, "PBEsol": 440.2, "LDA": 509.2, "one-shot HSE06": 463.9}}, "r²SCAN+rVV10_stress": {"about": "The film's stress beyond its crystal's, as the mean of its two faces. It's positive where a face would shrink, and x is along the cell's first axis.", "surface_stress_N_per_m": {"xx": 3.05, "yy": 3.31, "xy": 0.0}}, "levels_eV": {"the_top's_vacuum_over_the_bottom's": {"r²SCAN+rVV10": 0.0, "r²SCAN": 0.0, "PBEsol": 0.0, "LDA": 0.0}, "about_the_edges": "Against the vacuum beside each face. The film's own edges are its last filled and first empty levels, wherever in the film they lie. The crystal's edges are those of the bulk, placed by the mean potential at the middle layers' cations, so they leave out surface states and confinement.", "the_film's_own_edges": {"r²SCAN+rVV10": {"top": {"ionisation_energy": 7.53, "electron_affinity": 6.2}, "bottom": {"ionisation_energy": 7.53, "electron_affinity": 6.2}, "gap": 1.33}, "one-shot HSE06": {"top": {"ionisation_energy": 8.39, "electron_affinity": 6.02}, "bottom": {"ionisation_energy": 8.39, "electron_affinity": 6.02}, "gap": 2.37}}, "the_crystal's_edges": {"r²SCAN+rVV10": {"top": {"ionisation_energy": 7.79, "electron_affinity": 6.01}, "bottom": {"ionisation_energy": 7.79, "electron_affinity": 6.02}, "gap": 1.78}, "one-shot HSE06": {"top": {"ionisation_energy": 8.66, "electron_affinity": 5.8}, "bottom": {"ionisation_energy": 8.66, "electron_affinity": 5.8}, "gap": 2.87}}}, "r²SCAN+rVV10_structure": {"about": "Coordinations are Hoppe's effective ones, with their weighted bond lengths. An anion's charge is Bader's, with its hydrogens'. A face's anions are those down to 1.2 Å under its outer layer of cations.", "space_group_within_0.05_A": "P2_1/c", "its_cut_leaves_two_like_faces": true, "the_crystal": {"coordination": 6.0, "bond_A": 2.061, "bader_charge_e": 2.6, "anions": ["4 O on 3 cations at 2.06 Å, -1.30 e"]}, "layers_of_cations_from_the_top": {"coordination": [4.8, 6.0, 6.0, 6.0, 6.0, 4.8], "bond_A": [2.041, 2.061, 2.062, 2.062, 2.061, 2.041], "bader_charge_e": [2.47, 2.6, 2.6, 2.6, 2.6, 2.47]}, "spacings_between_them_A": [2.608, 2.668, 2.648, 2.668, 2.608], "their_changes_from_the_crystal's_percent": [-1.7, 0.5, -0.2, 0.5, -1.7], "each_face's_anions_and_any_foreign_ones_inside": {"top": ["2 O on 2 cations at 1.99 Å, -1.20 e", "2 O on 3 cations at 2.13 Å, -1.26 e"], "bottom": ["2 O on 2 cations at 1.99 Å, -1.20 e", "2 O on 3 cations at 2.13 Å, -1.26 e"]}, "cell_A": [[4.748, 0.0, 0.0], [0.0, 5.726, 0.0], [0.0, 0.0, 28.9]], "fractional_positions": {"O": "0.1908 0.4178 0.7585; 0.3224 0.9178 0.7584; 0.6967 0.3339 0.7044; 0.8163 0.8339 0.7044; 0.1978 0.1013 0.6632; 0.3151 0.6013 0.6632; 0.6963 0.0152 0.6100; 0.8166 0.5153 0.6100; 0.1936 0.7902 0.5738; 0.3192 0.2902 0.5737; 0.6970 0.7041 0.5185; 0.8158 0.2041 0.5184; 0.1969 0.4751 0.4815; 0.3158 0.9751 0.4815; 0.6936 0.3889 0.4262; 0.8192 0.8889 0.4262; 0.3165 0.6638 0.3900; 0.1962 0.1638 0.3900; 0.6977 0.0777 0.3368; 0.8149 0.5778 0.3368; 0.3160 0.3451 0.2956; 0.1966 0.8451 0.2956; 0.8219 0.2612 0.2415; 0.6907 0.7613 0.2415", "Sn": "0.0446 0.1335 0.7284; 0.4684 0.6334 0.7284; 0.9984 0.8075 0.6381; 0.5145 0.3075 0.6381; 0.0097 0.4967 0.5458; 0.5031 0.9967 0.5458; 0.0031 0.1824 0.4542; 0.5096 0.6824 0.4542; 0.4983 0.3716 0.3619; 0.0144 0.8716 0.3619; 0.5445 0.0455 0.2716; 0.9682 0.5455 0.2716"}}, "run_times": ["a crystal's r²SCAN+rVV10 relaxation in VASP, with steps from PET-MAD (6 atoms): 398 s on 16 vCPUs (AMD EPYC).", "a search of the faces with the learned potential PET-MAD, 2 runs (36 atoms): 131 to 397 s each on 16 vCPUs (AMD EPYC).", "a film's r²SCAN+rVV10 relaxation in VASP, with steps from PET-MAD (36 atoms): 963 s on 16 vCPUs (AMD EPYC).", "relaxations with the learned potential PET-MAD (36 atoms): 35 s on 8 vCPUs (AMD EPYC).", "a film's single points in VASP, in r²SCAN+rVV10, r²SCAN, PBEsol and the LDA, with Bader's charges by critic2 (36 atoms): 1,234 s on 16 vCPUs (AMD EPYC).", "a film's one-shot HSE06 single point in VASP, after one in r²SCAN+rVV10 (36 atoms): 1,550 s on 16 vCPUs (Intel Xeon).", "a crystal's single points in VASP, in r²SCAN+rVV10, r²SCAN, PBEsol and the LDA, with Bader's charges by critic2 (6 atoms): 233 s on 8 vCPUs (AMD EPYC).", "a crystal's one-shot HSE06 single point in VASP, after one in r²SCAN+rVV10, 2 runs (6 atoms): 336 to 343 s each on 16 vCPUs (AMD EPYC).", "a crystal's single points in VASP, in r²SCAN+rVV10, r²SCAN, PBEsol and the LDA, with Bader's charges by critic2 (6 atoms): 265 s on 16 vCPUs (Intel Xeon)."]}